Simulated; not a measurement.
{"subject": "A step of wet etching: the Si–As bond of SiH₂(OH)–AsH₂, attacked in water by peracetic acid, as an oxidant, with 3 further water molecules", "context": "The cluster is a free molecule that stands for one site of arsenic-doped silicon, with no lattice to hold it. The etchant is met in mixtures of HF, H₂O₂ and acetic acid. Clusters and etchants are crossed systematically, so this needn't be a workable etch, and one step's rate isn't a film's etch rate.", "cluster_smiles": "O[SiH2:1][AsH2:2]", "etchant_smiles": "[OH:3][O:4]C(C)=O", "numbered_atoms": "1 is the centre, 2 leaves it, and 3 or an atom like it attacks, and parts from 4. Protons on N, O, S and halogens are free to move, so the names are of the starting forms.", "total_charge": 0, "method": {"search": "A learned potential (OrbMol-v2), with a correction for the solvent that we fitted to DFT, searched at random for the complexes, intermediates and saddles, with protons passing directly or by way of the other molecules. It kept only paths on which the named etchant breaks the named bond, though a water may bind the centre too, and which leave the cluster's other bonds whole. So an attack by another of the molecules, on another bond or on a capping group may be faster. Most of that search ran on a quicker network that we taught to copy the potential, which then refined the lowest. A further search sought only a 1,2-shift, in which the oxidant's O binds one end of the bond, and the other end moves on to it as the oxidant splits. All structures are closed shells, so no path by way of radicals, or of the solid's own electrons and holes, was searched.", "structures_and_vibrations": "B3LYP-D4 in PySCF, in a C-PCM continuum of water with SMD's radii (but at least 2 Å for metals), then converged the lowest candidates, followed each saddle downhill to both its ends by relaxations in short steps, and gave the vibrations, by differences of its forces. Its basis is def2-SVP on H to F, and def2-TZVP on heavier atoms without the main groups' f functions, with diffuse functions on N, chalcogens and halogens. Every structure, vibration and energy here is from DFT or beyond. ", "energies": "Final energies are single points by PySCF, in the def2-TZVPD basis with density fitting, in SMD's continuum of water at 25 °C, with SMD18's radii for Br and I and at least 2 Å for each metal. Elements past Kr have def2's scalar-relativistic core potentials, and there is no other relativity, no spin–orbit coupling and no counterpoise correction. The second continuum is C-PCM, with 1.2 times the van der Waals radii (1.32 Å for H, and at least 2.4 Å for metals) and no surface tensions. The values in a vacuum are on the same structures. There most ions with two or more negative charges don't bind their last electrons, which only the basis holds in. CCSD(T) is a composite estimate of its basis limit in a vacuum, with ωB97M-V's solvation energy added: Hartree–Fock in quadruple zeta, MP2's correlation extrapolated from triple and quadruple zeta (both by PySCF), and Psi4's DLPNO-CCSD(T) less its local MP2 in triple zeta, with its normal cut-offs, but for a tight one on pairs and looser ones on triples. The bases are jun-cc-pV(n+d)Z for H, B to F and Al to Cl, cc-pwCVnZ for the d block, and aug-cc-pwCVnZ less its highest diffuse shell for the heavier p block, with core potentials from Cu on. The d block's outer cores and the heavier p block's d shells are correlated, and other cores are frozen. On 14 small reactions of ours, the local approximation was 0.014 eV (0.6% of their mean size) from canonical CCSD(T) on average, and at most 0.04 eV (3%), and bound every complex a little too weakly.", "charges_and_bond_orders": "Charges, Wiberg's bond orders (both in intrinsic atomic orbitals) and frontier levels are ωB97M-V's in SMD. Atoms are numbered by their lines in that point's own structure, and angles are in degrees.", "free_energies": "A free energy adds to each method's energy the zero-point and thermal terms of a rigid rotor and harmonic oscillator, with Grimme's free-rotor entropy for soft modes, at 1 mol/L. Each state is the lowest arrangement that was found for it, with no symmetry number or entropy of conformers, so values are for one bond. Changes of conformer and of hydrogen bonds, the moves of protons away from an intermediate's centre or within the reactants' and products' complexes, and a metal's uptake of water are all taken to be fast.", "barriers_and_rates": "The barrier is the largest rise in free energy along the path, from the separate reactants, their complex, or any intermediate that is reached before that rise's top. B3LYP-D4, with estimated thermal terms, judges which minima off the path are so reached. But where such a minimum seemed deep enough to raise the barrier, and its way in lay within about 30 kJ/mol of that top, ωB97M-V at 25 °C settles it for all methods. Every method's barrier is along the path that is lowest by ωB97M-V, which needn't be its own lowest. Rates are Eyring's, with no tunnelling or recrossing. The continuum is that of pure water at 25 °C at every temperature, which is a rough stand-in for a hot or concentrated bath, and its own entropy is counted in the energy. Bringing molecules together costs a gas's entropy here, so a barrier from the separate reactants probably grows too fast with temperature, by roughly 15 kJ/mol in 100 K, and these rates give no reliable activation energy."}, "known_errors": "These calculations missed their check against measurements, in every method. On 31 measured rates of molecules in water, ωB97M-V's barriers are 13 kJ/mol (17%) off on average, which is over a hundredfold in rate. It orders 49 of 53 clearly different pairs of molecules' rates rightly, but its differences are about as far off as the measured ones are large. Against 19 etch rates of Si, Ge and their compounds, each taken as one site's barrier, it's 27 kJ/mol (30%) off, and orders only 16 of 21 clear pairs rightly, so it doesn't predict selectivities. Its 22 activation energies are 30 kJ/mol (51%) too low on average. No molecule tested an oxidation, fluoride's attack on Si, or any bond of Si or Ge but Si–O, and nothing tested HfO₂, ZrO₂, a low-k film or any III–V compound but AlN. In our oxidations by peroxides, ωB97M-V is on average 14 kJ/mol (about 12% of the barrier) above CCSD(T) at 100 highest saddles whose O–O is over 1.7 Å, by up to 49, but on average level with it at 292 shorter ones. So a barrier with a long O–O is probably too high, and its choice between two mechanisms with unlike O–O lengths is unreliable. The products' complex is the lowest oxidised form that was found, which may lie further steps beyond the last saddle. In our own tests, three new searches in place of the one, with an earlier and less thorough way of following them up, moved 102 barriers by 4 kJ/mol (6%) on average, 13 of them by over 10, and by at most 26. Converging and vibrating the structures again in a triple-zeta basis on every atom moved 21 smaller cases' barriers by 1.2 kJ/mol (1.4%) on average, and by at most 4. The forces leave out the grid's response. Adding it, on a finer grid, moved 34 structures' free energies by 0.3 kJ/mol on average (0.4% of a typical barrier), and by at most 3.", "separate_reactants": {"about": "The zero of every level is the cluster alone at 1 mol/L, and the etchant together with its waters at 1 mol/L, each in the continuum.", "cluster": {"centre": "Si2", "centre's_charge": 0.97, "centre's_neighbours": [{"atoms": "Si2–As3", "group": "AsH₂, which leaves", "length_ang": 2.373, "bond_order": 0.99, "charge": -0.09}, {"atoms": "Si2–O1", "group": "OH", "length_ang": 1.666, "bond_order": 0.74, "charge": -0.91, "hydrogen_bonds_accepted": 0, "angle_from_the_leaving_atom": 115}, {"atoms": "Si2–H5", "group": "H", "length_ang": 1.487, "bond_order": 0.89, "charge": -0.18, "angle_from_the_leaving_atom": 108}, {"atoms": "Si2–H6", "group": "H", "length_ang": 1.481, "bond_order": 0.92, "charge": -0.17, "angle_from_the_leaving_atom": 110}], "highest_filled_eV": -9.138, "lowest_empty_eV": 1.042}, "etchant_with_its_waters": {"molecules": "C₂H₄O₃ + 3 H₂O", "highest_filled_eV": -11.032}}, "mechanism": "oxidation in several steps", "lowest_path_found": [{"point": "the reactants' complex", "molecules": "C₂H₄O₃ + AsSiH₅O + 3 H₂O", "free_energy_at_25_C_kJ_per_mol": {"ωB97M-V": 18.9, "PBE0-D3(BJ)": 16.3, "r²SCAN-D4": 17.3, "LC-ωPBE-D3(BJ)": 17.2, "ωB97M-V in C-PCM": 22.8}, "energy_without_thermal_terms_by_ωB97M-V_kJ_per_mol": -34.0, "centre": "Si2", "centre's_charge": 0.95, "centre's_neighbours": [{"atoms": "Si2–As3", "group": "AsH₂, which leaves", "length_ang": 2.372, "bond_order": 0.99, "charge": -0.08}, {"atoms": "Si2–O1", "group": "OH", "length_ang": 1.659, "bond_order": 0.74, "charge": -0.9, "hydrogen_bonds_accepted": 1, "angle_from_the_leaving_atom": 106}, {"atoms": "Si2–H13", "group": "H", "length_ang": 1.486, "bond_order": 0.9, "charge": -0.18, "angle_from_the_leaving_atom": 114}, {"atoms": "Si2–H14", "group": "H", "length_ang": 1.488, "bond_order": 0.9, "charge": -0.18, "angle_from_the_leaving_atom": 108}]}, {"point": "saddle 1", "what": "Between the two ends of its descents, As3–O4 forms and O4–O5 breaks.", "unstable_mode_per_cm": "508i", "that_mode_mostly_changes": ["O4–O5", "As3–O4"], "free_energy_at_25_C_kJ_per_mol": {"ωB97M-V": 93.5, "PBE0-D3(BJ)": 73.3, "r²SCAN-D4": 46.6, "LC-ωPBE-D3(BJ)": 110.7, "ωB97M-V in C-PCM": 98.3}, "energy_without_thermal_terms_by_ωB97M-V_kJ_per_mol": 43.8, "centre": "Si2", "centre's_charge": 0.97, "centre's_neighbours": [{"atoms": "Si2–As3", "group": "AsH₂(O), which leaves", "length_ang": 2.381, "bond_order": 0.93, "charge": 0.04}, {"atoms": "Si2–O1", "group": "OH", "length_ang": 1.656, "bond_order": 0.75, "charge": -0.92, "hydrogen_bonds_accepted": 1, "angle_from_the_leaving_atom": 107}, {"atoms": "Si2–H13", "group": "H", "length_ang": 1.484, "bond_order": 0.9, "charge": -0.17, "angle_from_the_leaving_atom": 112}, {"atoms": "Si2–H14", "group": "H", "length_ang": 1.48, "bond_order": 0.92, "charge": -0.15, "angle_from_the_leaving_atom": 108}], "other_changing_bonds": [{"atoms": "As3–O4", "length_ang": 2.499, "bond_order": 0.24}, {"atoms": "O4–O5", "length_ang": 1.677, "bond_order": 0.72}]}, {"point": "intermediate 1", "what": "an intermediate with the bond whole, after the oxidant has split", "molecules": "AsSiH₆O₂⁺ + C₂H₃O₂⁻ + 3 H₂O", "free_energy_at_25_C_kJ_per_mol": {"ωB97M-V": -235.9, "PBE0-D3(BJ)": -236.6, "r²SCAN-D4": -233.8, "LC-ωPBE-D3(BJ)": -252.2, "ωB97M-V in C-PCM": -210.2}, "energy_without_thermal_terms_by_ωB97M-V_kJ_per_mol": -291.0, "centre": "Si2", "centre's_charge": 1.03, "centre's_neighbours": [{"atoms": "Si2–As3", "group": "AsH₂(O), which leaves", "length_ang": 2.404, "bond_order": 0.78, "charge": 0.91}, {"atoms": "Si2–O1", "group": "OH", "length_ang": 1.629, "bond_order": 0.82, "charge": -0.91, "hydrogen_bonds_accepted": 1, "angle_from_the_leaving_atom": 106}, {"atoms": "Si2–H13", "group": "H", "length_ang": 1.477, "bond_order": 0.9, "charge": -0.15, "angle_from_the_leaving_atom": 105}, {"atoms": "Si2–H14", "group": "H", "length_ang": 1.474, "bond_order": 0.9, "charge": -0.14, "angle_from_the_leaving_atom": 107}]}, {"point": "saddle 2", "what": "Between the two ends of its descents, Si2–O5 forms.", "unstable_mode_per_cm": "50i", "that_mode_mostly_changes": ["Si2–O5"], "free_energy_at_25_C_kJ_per_mol": {"ωB97M-V": -221.1, "PBE0-D3(BJ)": -220.1, "r²SCAN-D4": -219.3, "LC-ωPBE-D3(BJ)": -234.0, "ωB97M-V in C-PCM": -190.4}, "energy_without_thermal_terms_by_ωB97M-V_kJ_per_mol": -278.9, "centre": "Si2", "centre's_charge": 1.03, "centre's_neighbours": [{"atoms": "Si2–As3", "group": "AsH₂(O), which leaves", "length_ang": 2.432, "bond_order": 0.76, "charge": 0.92}, {"atoms": "Si2–O1", "group": "OH", "length_ang": 1.635, "bond_order": 0.81, "charge": -0.88, "hydrogen_bonds_accepted": 2, "angle_from_the_leaving_atom": 113}, {"atoms": "Si2–O5", "group": "O(C)", "length_ang": 2.544, "bond_order": 0.12, "charge": -0.68, "hydrogen_bonds_accepted": 0, "angle_from_the_leaving_atom": 73}, {"atoms": "Si2–H13", "group": "H", "length_ang": 1.484, "bond_order": 0.87, "charge": -0.18, "angle_from_the_leaving_atom": 98}, {"atoms": "Si2–H14", "group": "H", "length_ang": 1.47, "bond_order": 0.9, "charge": -0.14, "angle_from_the_leaving_atom": 108}]}, {"point": "intermediate 2", "what": "an adduct, after the oxidant has split", "molecules": "AsSiC₂H₉O₄ + 3 H₂O", "free_energy_at_25_C_kJ_per_mol": {"ωB97M-V": -251.5, "PBE0-D3(BJ)": -244.7, "r²SCAN-D4": -243.3, "LC-ωPBE-D3(BJ)": -262.8, "ωB97M-V in C-PCM": -229.9}, "energy_without_thermal_terms_by_ωB97M-V_kJ_per_mol": -317.4, "centre": "Si2", "centre's_charge": 1.05, "centre's_neighbours": [{"atoms": "Si2–As3", "group": "AsH₂(O), which leaves", "length_ang": 2.465, "bond_order": 0.7, "charge": 0.85}, {"atoms": "Si2–O1", "group": "OH", "length_ang": 1.736, "bond_order": 0.59, "charge": -0.91, "hydrogen_bonds_accepted": 1, "angle_from_the_leaving_atom": 91}, {"atoms": "Si2–O8", "group": "O(C)", "length_ang": 1.912, "bond_order": 0.42, "charge": -0.65, "hydrogen_bonds_accepted": 0, "angle_from_the_leaving_atom": 86}, {"atoms": "Si2–H13", "group": "H", "length_ang": 1.475, "bond_order": 0.9, "charge": -0.17, "angle_from_the_leaving_atom": 118}, {"atoms": "Si2–H14", "group": "H", "length_ang": 1.477, "bond_order": 0.9, "charge": -0.17, "angle_from_the_leaving_atom": 113}]}, {"point": "saddle 3", "what": "Between the two ends of its descents, Si2–As3 breaks.", "unstable_mode_per_cm": "125i", "that_mode_mostly_changes": ["Si2–As3"], "free_energy_at_25_C_kJ_per_mol": {"ωB97M-V": -235.8, "PBE0-D3(BJ)": -226.9, "r²SCAN-D4": -224.6, "LC-ωPBE-D3(BJ)": -239.3, "ωB97M-V in C-PCM": -215.9}, "energy_without_thermal_terms_by_ωB97M-V_kJ_per_mol": -293.9, "centre": "Si2", "centre's_charge": 1.17, "centre's_neighbours": [{"atoms": "Si2–As3", "group": "AsH₂(O), which leaves", "length_ang": 2.677, "bond_order": 0.49, "charge": 0.77}, {"atoms": "Si2–O1", "group": "OH", "length_ang": 1.69, "bond_order": 0.68, "charge": -0.95, "hydrogen_bonds_accepted": 0, "angle_from_the_leaving_atom": 82}, {"atoms": "Si2–O5", "group": "O(C)", "length_ang": 1.838, "bond_order": 0.48, "charge": -0.66, "hydrogen_bonds_accepted": 0, "angle_from_the_leaving_atom": 83}, {"atoms": "Si2–H13", "group": "H", "length_ang": 1.483, "bond_order": 0.88, "charge": -0.2, "angle_from_the_leaving_atom": 123}, {"atoms": "Si2–H14", "group": "H", "length_ang": 1.473, "bond_order": 0.9, "charge": -0.18, "angle_from_the_leaving_atom": 113}]}, {"point": "the products' complex", "molecules": "AsSiH₅O₂ + C₂H₄O₂ + 3 H₂O", "free_energy_at_25_C_kJ_per_mol": {"ωB97M-V": -377.2, "PBE0-D3(BJ)": -360.8, "r²SCAN-D4": -362.4, "LC-ωPBE-D3(BJ)": -371.2, "ωB97M-V in C-PCM": -368.2}, "energy_without_thermal_terms_by_ωB97M-V_kJ_per_mol": -437.7, "centre": "Si2", "centre's_charge": 1.36, "centre's_neighbours": [{"atoms": "Si2–As3", "group": "AsH₂(O), which leaves", "length_ang": 3.181, "bond_order": 0, "charge": 0.59}, {"atoms": "Si2–O1", "group": "OH", "length_ang": 1.642, "bond_order": 0.78, "charge": -0.94, "hydrogen_bonds_accepted": 0}, {"atoms": "Si2–O4", "group": "O(As)", "length_ang": 1.65, "bond_order": 0.75, "charge": -0.93, "hydrogen_bonds_accepted": 1}, {"atoms": "Si2–H13", "group": "H", "length_ang": 1.479, "bond_order": 0.88, "charge": -0.2}, {"atoms": "Si2–H14", "group": "H", "length_ang": 1.481, "bond_order": 0.87, "charge": -0.21}]}], "barrier": {"at_25_C_kJ_per_mol": {"ωB97M-V": 93.5, "PBE0-D3(BJ)": 73.3, "r²SCAN-D4": 46.6, "LC-ωPBE-D3(BJ)": 110.7, "ωB97M-V in C-PCM": 98.3}, "range_over_the_methods_kJ_per_mol": 64.1, "that_range_as_percent_of_ωB97M-V's_barrier": 69, "by_ωB97M-V_it_runs": "from the separate reactants to saddle 1", "its_parts_by_ωB97M-V_kJ_per_mol": {"energy_in_a_vacuum": 36.8, "the_continuum": 7.0, "zero_point_energy": 1.6, "thermal_enthalpy": 1.4, "minus_T_times_entropy": 46.7}, "the_same_rise_by_the_structures'_B3LYP-D4_kJ_per_mol": 57.2}, "rates": [{"celsius": 25, "barrier_by_ωB97M-V_kJ_per_mol": 93.5, "log10_of_the_rate_per_second_with_1_mol_per_L_of_etchant": {"ωB97M-V": -3.6, "PBE0-D3(BJ)": 0.0, "r²SCAN-D4": 4.6, "LC-ωPBE-D3(BJ)": -6.6, "ωB97M-V in C-PCM": -4.4}, "log10_of_the_dilute_rate_constant_from_the_separate_reactants_by_ωB97M-V_L_per_mol_s": -3.6}, {"celsius": 80, "barrier_by_ωB97M-V_kJ_per_mol": 102.7, "log10_of_the_rate_per_second_with_1_mol_per_L_of_etchant": {"ωB97M-V": -2.3, "PBE0-D3(BJ)": 0.7, "r²SCAN-D4": 4.6, "LC-ωPBE-D3(BJ)": -4.9, "ωB97M-V in C-PCM": -3.0}}], "another_path": {"mechanism": "oxidation in several steps", "points": ["the reactants' complex", {"point": "saddle 4", "what": "Between the two ends of its descents, Si2–O4 forms and H17 moves from O4 to O9.", "unstable_mode_per_cm": "316i", "that_mode_mostly_changes": ["O4–H17", "O9–H17"], "free_energy_at_25_C_kJ_per_mol": {"ωB97M-V": 70.6, "PBE0-D3(BJ)": 65.0, "r²SCAN-D4": 59.0, "LC-ωPBE-D3(BJ)": 69.5, "ωB97M-V in C-PCM": 77.4}, "energy_without_thermal_terms_by_ωB97M-V_kJ_per_mol": 20.1, "note": "By ωB97M-V, with the thermal terms, it lies under a neighbouring minimum, and so is no barrier from that side.", "centre": "Si2", "centre's_charge": 0.98, "centre's_neighbours": [{"atoms": "Si2–As3", "group": "AsH₂, which leaves", "length_ang": 2.398, "bond_order": 0.91, "charge": -0.11}, {"atoms": "Si2–O1", "group": "OH", "length_ang": 1.699, "bond_order": 0.68, "charge": -0.87, "hydrogen_bonds_accepted": 1, "angle_from_the_leaving_atom": 118}, {"atoms": "Si2–O4", "group": "O(O)", "length_ang": 2.173, "bond_order": 0.23, "charge": -0.47, "hydrogen_bonds_accepted": 1, "angle_from_the_leaving_atom": 79}, {"atoms": "Si2–H13", "group": "H", "length_ang": 1.515, "bond_order": 0.83, "charge": -0.24, "angle_from_the_leaving_atom": 99}, {"atoms": "Si2–H14", "group": "H", "length_ang": 1.482, "bond_order": 0.88, "charge": -0.2, "angle_from_the_leaving_atom": 120}], "other_changing_bonds": [{"atoms": "O4–H17", "length_ang": 1.298, "bond_order": 0.34}, {"atoms": "O9–H17", "length_ang": 1.136, "bond_order": 0.5}], "other_imaginary_modes_counted_as_real_per_cm": ["9i"]}, {"point": "intermediate 3", "what": "an adduct", "molecules": "AsSiC₂H₈O₄⁻ + H₃O⁺ + 2 H₂O", "free_energy_at_25_C_kJ_per_mol": {"ωB97M-V": 72.5, "PBE0-D3(BJ)": 66.3, "r²SCAN-D4": 57.3, "LC-ωPBE-D3(BJ)": 74.3, "ωB97M-V in C-PCM": 72.0}, "energy_without_thermal_terms_by_ωB97M-V_kJ_per_mol": 9.9, "centre": "Si2", "centre's_charge": 1.07, "centre's_neighbours": [{"atoms": "Si2–As3", "group": "AsH₂, which leaves", "length_ang": 2.506, "bond_order": 0.75, "charge": -0.28}, {"atoms": "Si2–O1", "group": "OH", "length_ang": 1.715, "bond_order": 0.64, "charge": -0.85, "hydrogen_bonds_accepted": 1, "angle_from_the_leaving_atom": 96}, {"atoms": "Si2–O4", "group": "O(O)", "length_ang": 1.882, "bond_order": 0.41, "charge": -0.52, "hydrogen_bonds_accepted": 1, "angle_from_the_leaving_atom": 173}, {"atoms": "Si2–H13", "group": "H", "length_ang": 1.487, "bond_order": 0.86, "charge": -0.21, "angle_from_the_leaving_atom": 93}, {"atoms": "Si2–H14", "group": "H", "length_ang": 1.492, "bond_order": 0.84, "charge": -0.21, "angle_from_the_leaving_atom": 92}]}, {"point": "saddle 5", "what": "Between the two ends of its descents, As3–O4 forms, Si2–As3 breaks and O4–O5 breaks.", "unstable_mode_per_cm": "429i", "that_mode_mostly_changes": ["O4–O5", "As3–O4"], "free_energy_at_25_C_kJ_per_mol": {"ωB97M-V": 96.1, "PBE0-D3(BJ)": 82.7, "r²SCAN-D4": 50.9, "LC-ωPBE-D3(BJ)": 111.8, "ωB97M-V in C-PCM": 102.2}, "energy_without_thermal_terms_by_ωB97M-V_kJ_per_mol": 32.5, "centre": "Si2", "centre's_charge": 1.08, "centre's_neighbours": [{"atoms": "Si2–As3", "group": "AsH₂, which leaves", "length_ang": 2.494, "bond_order": 0.73, "charge": -0.14}, {"atoms": "Si2–O1", "group": "OH", "length_ang": 1.722, "bond_order": 0.63, "charge": -0.85, "hydrogen_bonds_accepted": 1, "angle_from_the_leaving_atom": 125}, {"atoms": "Si2–O4", "group": "O(O)", "length_ang": 1.776, "bond_order": 0.49, "charge": -0.54, "hydrogen_bonds_accepted": 1, "angle_from_the_leaving_atom": 77}, {"atoms": "Si2–H13", "group": "H", "length_ang": 1.526, "bond_order": 0.79, "charge": -0.26, "angle_from_the_leaving_atom": 85}, {"atoms": "Si2–H14", "group": "H", "length_ang": 1.492, "bond_order": 0.85, "charge": -0.23, "angle_from_the_leaving_atom": 122}], "other_changing_bonds": [{"atoms": "As3–O4", "length_ang": 2.706, "bond_order": 0.14}, {"atoms": "O4–O5", "length_ang": 1.598, "bond_order": 0.79}]}, "the products' complex"], "barrier_at_25_C_kJ_per_mol": {"ωB97M-V": 96.1, "PBE0-D3(BJ)": 82.7, "r²SCAN-D4": 59.0, "LC-ωPBE-D3(BJ)": 111.8, "ωB97M-V in C-PCM": 102.2}}, "other_minima": [{"point": "intermediate 4", "what": "an intermediate with the bond whole, after the oxidant has split", "molecules": "AsSiH₅O₂ + C₂H₄O₂ + 3 H₂O", "free_energy_at_25_C_kJ_per_mol": {"ωB97M-V": -228.7, "PBE0-D3(BJ)": -232.4, "r²SCAN-D4": -229.6, "LC-ωPBE-D3(BJ)": -246.6, "ωB97M-V in C-PCM": -209.5}, "energy_without_thermal_terms_by_ωB97M-V_kJ_per_mol": -279.3, "centre": "Si2", "centre's_charge": 1.02, "centre's_neighbours": [{"atoms": "Si2–As3", "group": "AsH₂(O), which leaves", "length_ang": 2.406, "bond_order": 0.79, "charge": 0.91}, {"atoms": "Si2–O1", "group": "OH", "length_ang": 1.638, "bond_order": 0.79, "charge": -0.93, "hydrogen_bonds_accepted": 0, "angle_from_the_leaving_atom": 107}, {"atoms": "Si2–H13", "group": "H", "length_ang": 1.471, "bond_order": 0.93, "charge": -0.13, "angle_from_the_leaving_atom": 109}, {"atoms": "Si2–H14", "group": "H", "length_ang": 1.475, "bond_order": 0.9, "charge": -0.16, "angle_from_the_leaving_atom": 104}], "imaginary_modes_counted_as_real_per_cm": ["8i"]}], "ways_into_side_wells": [{"from": "intermediate 1", "to": "intermediate 4", "point": "saddle 6", "what": "Between the two ends of its descents, H17 moves from O4 to O8.", "unstable_mode_per_cm": "735i", "that_mode_mostly_changes": ["O8–H17", "O4–H17"], "free_energy_at_25_C_kJ_per_mol": {"ωB97M-V": -230.6, "PBE0-D3(BJ)": -234.0, "r²SCAN-D4": -232.4, "LC-ωPBE-D3(BJ)": -248.5, "ωB97M-V in C-PCM": -206.0}, "energy_without_thermal_terms_by_ωB97M-V_kJ_per_mol": -274.6, "note": "By ωB97M-V, with the thermal terms, it lies under a neighbouring minimum, and so is no barrier from that side.", "centre": "Si2", "centre's_charge": 1.03, "centre's_neighbours": [{"atoms": "Si2–As3", "group": "AsH₂(O), which leaves", "length_ang": 2.408, "bond_order": 0.78, "charge": 0.9}, {"atoms": "Si2–O1", "group": "OH", "length_ang": 1.638, "bond_order": 0.79, "charge": -0.93, "hydrogen_bonds_accepted": 0, "angle_from_the_leaving_atom": 106}, {"atoms": "Si2–H13", "group": "H", "length_ang": 1.469, "bond_order": 0.93, "charge": -0.13, "angle_from_the_leaving_atom": 109}, {"atoms": "Si2–H14", "group": "H", "length_ang": 1.473, "bond_order": 0.9, "charge": -0.16, "angle_from_the_leaving_atom": 104}], "other_changing_bonds": [{"atoms": "O4–H17", "length_ang": 1.179, "bond_order": 0.45}, {"atoms": "O8–H17", "length_ang": 1.243, "bond_order": 0.39}]}], "net_reaction": {"about": "That bond's reaction with the neutral reagent, between separate molecules in the continuum with no explicit water, each at 1 mol/L but for water, which is pure. The path's own products may differ from these, as by taking up water. Against eight measured equilibria, ωB97M-V's net reactions are 28 kJ/mol (109%) too favourable for the four in which HF replaces a borate's OH, and 6 (47%) off on average for the rest.", "smiles": "CC(=O)OO + O[SiH2][AsH2] >> CC(=O)O + O[SiH2]O[AsH2]", "free_energy_at_25_C_kJ_per_mol": {"ωB97M-V": -391.7, "PBE0-D3(BJ)": -367.6, "r²SCAN-D4": -368.8, "LC-ωPBE-D3(BJ)": -383.8, "CCSD(T)": -393.3, "ωB97M-V in C-PCM": -382.7}, "energy_without_thermal_terms_by_ωB97M-V_kJ_per_mol": -398.3}, "other_saddles_or_held_points": {"about": "These are the structures' own B3LYP-D4 energies, with no thermal terms, above the reactants' complex. None is on the paths above.", "list": [{"between": ["an intermediate with the bond whole, after the oxidant has split", "an intermediate with the bond broken and nothing in its place, after the oxidant has split"], "is_a_saddle": false, "energy_kJ_per_mol": -141.0, "changing_bonds_ang": ["Si–As 4.70"]}]}, "starts_in_the_search": 8915, "doubts": ["Some of these results are doubtful; see the notes after them."], "series": ["SiH₂(OH) bound to a dopant, in which what changes is the group that leaves", "SiH₂(OH)–AsH₂ with each etchant"], "structures_ang": {"the separate cluster": ["O -0.643 0.157 1.534", "Si -0.761 0.339 -0.118", "As 1.219 -0.132 -1.340", "H -0.331 -0.695 1.877", "H -1.839 -0.531 -0.658", "H -1.136 1.759 -0.305", "H 2.106 0.590 -0.330", "H 1.386 -1.488 -0.660"], "the reactants' complex": ["O -1.305 -0.159 0.538", "Si -1.514 1.280 1.335", "As 0.001 1.261 3.160", "O 2.284 -1.867 1.165", "O 2.145 -0.496 0.781", "C 1.732 -0.333 -0.495", "C 1.668 1.120 -0.851", "O 1.471 -1.263 -1.232", "O -0.219 -2.340 1.721", "O -2.300 -0.372 -1.900", "O -0.110 -0.797 -3.470", "H -1.692 -0.271 -0.381", "H -1.305 2.407 0.389", "H -2.896 1.383 1.879", "H -0.574 2.571 3.696", "H 1.104 1.962 2.379", "H 1.331 -2.102 1.434", "H 2.497 1.335 -1.543", "H 0.722 1.311 -1.377", "H 1.752 1.762 0.034", "H -0.664 -1.565 1.289", "H -0.408 -2.242 2.667", "H -1.547 -0.534 -2.526", "H -2.898 -1.126 -2.016", "H 0.547 -0.934 -2.751", "H 0.179 0.009 -3.924"], "saddle 1": ["O -2.650 0.682 1.441", "Si -2.074 2.144 1.965", "As 0.090 2.417 1.010", "O 1.601 0.497 0.489", "O 2.570 -0.824 0.127", "C 2.595 -1.089 -1.160", "C 3.558 -2.205 -1.494", "O 1.913 -0.524 -2.011", "O -0.494 -1.115 1.243", "O -2.849 0.568 -1.193", "O -0.832 -1.223 -1.516", "H -2.816 0.608 0.452", "H -2.996 3.248 1.598", "H -1.925 2.053 3.435", "H 0.570 3.620 1.801", "H -0.294 3.164 -0.253", "H 0.849 -0.060 0.838", "H 4.236 -1.852 -2.286", "H 4.137 -2.537 -0.623", "H 2.974 -3.048 -1.895", "H -1.302 -0.604 1.471", "H -0.410 -1.813 1.910", "H -2.124 -0.073 -1.417", "H -3.658 0.186 -1.565", "H 0.030 -0.874 -1.818", "H -0.701 -1.346 -0.550"], "intermediate 1": ["O 0.376 0.468 1.974", "Si -0.382 -0.929 1.619", "As 0.089 -1.391 -0.693", "O 1.067 -2.869 -0.895", "O -1.434 0.722 -0.467", "C -1.075 1.940 -0.422", "C -1.689 2.900 -1.417", "O -0.233 2.375 0.418", "O -3.337 -0.171 -2.187", "O 3.230 -2.534 0.663", "O 3.110 0.075 1.506", "H 0.144 1.285 1.376", "H 0.278 -2.018 2.367", "H -1.848 -0.965 1.764", "H -1.064 -1.723 -1.575", "H 0.895 -0.316 -1.352", "H 1.890 -2.794 -0.330", "H -2.785 2.883 -1.310", "H -1.458 2.558 -2.438", "H -1.319 3.923 -1.276", "H -2.658 0.200 -1.568", "H -4.000 0.529 -2.272", "H 3.177 -3.096 1.451", "H 3.194 -1.605 1.007", "H 2.188 0.303 1.760", "H 3.641 0.251 2.297"], "saddle 2": ["O 0.038 -1.423 -0.150", "Si 1.525 -1.168 0.480", "As 1.643 0.793 1.914", "O 0.422 2.040 1.675", "O 1.433 0.866 -1.044", "C 0.371 1.230 -1.616", "C 0.333 2.553 -2.345", "O -0.704 0.538 -1.571", "O -1.948 1.193 0.889", "O -1.005 -3.933 -0.888", "O -2.016 -1.433 1.769", "H -0.328 -0.682 -0.776", "H 1.648 -2.208 1.532", "H 2.732 -1.205 -0.358", "H 1.572 0.460 3.377", "H 2.906 1.577 1.746", "H -0.478 1.664 1.414", "H -0.076 3.307 -1.650", "H 1.339 2.872 -2.647", "H -0.334 2.504 -3.217", "H -1.707 1.017 -0.045", "H -2.094 0.294 1.267", "H -0.536 -4.212 -1.688", "H -0.610 -3.065 -0.662", "H -1.339 -1.615 1.083", "H -2.786 -1.963 1.511"], "intermediate 2": ["O 0.525 1.189 -2.047", "Si 1.018 -0.300 -1.303", "As -1.247 -0.618 -0.385", "O -2.465 -0.112 -1.602", "O 0.472 -1.356 1.536", "C 1.243 -2.093 0.890", "C 1.966 -3.245 1.530", "O 1.466 -1.910 -0.373", "O 0.387 1.438 2.162", "O -0.401 2.930 -0.095", "O -2.961 2.455 -0.904", "H -3.129 3.077 -1.628", "H 2.020 0.387 -0.466", "H 1.271 -1.081 -2.531", "H -1.699 -2.023 -0.125", "H -1.657 0.171 0.818", "H -2.692 0.844 -1.435", "H 1.584 -3.438 2.540", "H 1.871 -4.144 0.904", "H 3.039 -2.995 1.586", "H 0.452 0.485 1.944", "H 1.284 1.690 2.431", "H -0.153 2.433 0.718", "H -0.020 2.394 -0.830", "H -0.116 1.127 -2.772", "H -2.059 2.694 -0.562"], "saddle 3": ["O -1.362 2.231 -0.959", "Si -1.887 0.628 -1.063", "As -0.692 0.474 1.327", "O 0.479 -0.898 1.540", "O -2.271 -1.136 -0.717", "C -1.478 -2.168 -0.860", "C -2.187 -3.487 -0.993", "O -0.245 -2.065 -0.879", "O 2.826 2.561 0.800", "O 1.305 2.538 -1.462", "O 3.020 0.068 1.909", "H 0.444 -1.418 0.707", "H -1.220 0.243 -2.330", "H -3.329 0.912 -0.957", "H 0.198 1.624 1.718", "H -1.503 0.311 2.592", "H 2.116 -0.317 1.812", "H -1.470 -4.316 -1.024", "H -2.790 -3.479 -1.916", "H -2.883 -3.616 -0.150", "H 3.730 2.861 0.618", "H -0.397 2.376 -1.132", "H 1.875 2.509 -0.651", "H 1.610 1.800 -2.012", "H 3.180 0.097 2.864", "H 2.930 1.668 1.218"], "the products' complex": ["O -2.226 0.670 1.863", "Si -2.840 0.898 0.358", "As -1.798 -1.792 -0.983", "O -2.014 0.048 -0.791", "O 1.435 -1.085 0.582", "C 1.990 -1.443 -0.458", "C 2.796 -2.706 -0.557", "O 1.912 -0.771 -1.586", "O 0.700 3.159 0.143", "O 0.286 1.202 -1.750", "O 0.444 1.073 1.901", "H -1.251 0.831 1.973", "H -4.248 0.452 0.426", "H -2.725 2.313 -0.064", "H -3.288 -2.127 -0.847", "H -1.547 -2.085 0.497", "H -0.576 0.822 -1.457", "H 2.215 -3.443 -1.135", "H 3.005 -3.111 0.440", "H 3.733 -2.522 -1.104", "H -0.084 3.725 0.218", "H 0.611 2.501 0.874", "H 0.452 1.952 -1.127", "H 1.281 0.042 -1.549", "H 0.824 0.322 1.382", "H 0.913 1.075 2.749"], "saddle 4": ["O -1.827 0.016 -1.193", "Si -1.869 0.888 0.264", "As -0.473 2.829 0.440", "O 0.072 -0.042 0.563", "O -0.068 -1.463 0.705", "C 0.195 -1.901 1.954", "C -0.003 -3.387 2.042", "O 0.535 -1.177 2.867", "O 1.827 0.086 -1.116", "O 2.446 2.642 -1.386", "O 0.135 -0.499 -3.006", "H -2.628 0.158 -1.721", "H -3.196 1.576 0.018", "H -2.177 0.095 1.478", "H -0.043 2.584 1.878", "H -1.609 3.768 0.821", "H 1.026 0.054 -0.311", "H -0.221 -3.836 1.065", "H 0.904 -3.837 2.472", "H -0.840 -3.580 2.731", "H 1.307 -0.158 -1.948", "H 2.119 1.043 -1.223", "H 1.675 3.021 -0.916", "H 3.217 2.924 -0.867", "H -0.614 -0.366 -2.370", "H 0.111 -1.440 -3.242"], "intermediate 3": ["O 0.842 0.765 1.408", "Si -0.350 1.749 0.665", "As 0.437 3.913 1.651", "O -0.929 0.227 -0.279", "O -1.683 -0.693 0.535", "C -1.278 -1.961 0.469", "C -2.182 -2.863 1.254", "O -0.301 -2.342 -0.162", "O 2.181 0.074 -2.438", "O 1.922 -0.954 -0.140", "O -0.446 -0.245 -2.931", "H 1.586 -0.230 0.508", "H -1.676 1.848 1.331", "H -0.112 2.235 -0.725", "H 1.922 3.765 1.312", "H 0.631 3.431 3.090", "H 2.406 1.017 -2.400", "H -2.618 -3.598 0.560", "H -1.573 -3.409 1.990", "H -2.981 -2.308 1.759", "H 1.419 1.243 2.023", "H 1.230 0.035 -2.735", "H 2.081 -0.500 -1.066", "H 1.106 -1.531 -0.252", "H -0.730 -0.112 -1.994", "H -0.903 0.444 -3.435"], "saddle 5": ["O -1.525 1.312 -1.285", "Si -1.593 1.751 0.378", "As 0.125 3.117 1.561", "O -0.345 0.561 0.807", "O -0.645 -0.895 0.219", "C 0.031 -1.852 0.828", "C 0.785 -1.549 2.084", "O -0.002 -2.965 0.296", "O 2.039 0.659 -0.601", "O -0.157 -2.444 -2.454", "O 0.367 0.080 -2.471", "H -2.010 1.914 -1.869", "H -2.272 3.087 0.093", "H -2.702 1.070 1.109", "H 0.786 2.188 2.573", "H -0.958 3.557 2.547", "H 1.302 0.711 0.053", "H 1.175 -2.482 2.508", "H 1.618 -0.870 1.849", "H 0.138 -1.031 2.805", "H 1.133 0.243 -1.813", "H 2.604 -0.067 -0.291", "H -0.142 -2.740 -1.514", "H 0.513 -2.980 -2.908", "H 0.174 -0.928 -2.475", "H -0.437 0.553 -2.029"], "intermediate 4": ["O 3.269 -1.092 -0.043", "Si 1.735 -1.410 0.434", "As 0.290 -0.820 -1.398", "O -0.671 0.547 -0.951", "O -1.029 -1.888 1.102", "C -1.842 -1.105 1.598", "C -2.677 -1.440 2.802", "O -2.043 0.105 1.122", "O 1.066 2.560 -0.491", "O 3.568 1.485 -0.615", "O -2.031 1.706 -2.972", "H 3.466 -0.130 -0.249", "H 1.613 -2.854 0.690", "H 1.298 -0.527 1.531", "H 1.065 -0.408 -2.619", "H -0.615 -1.922 -1.867", "H -1.461 0.282 0.269", "H -3.741 -1.262 2.579", "H -2.522 -2.482 3.105", "H -2.398 -0.767 3.629", "H 0.391 1.848 -0.667", "H 0.925 3.221 -1.186", "H 2.667 1.903 -0.573", "H 4.101 1.962 0.040", "H -1.549 1.250 -2.232", "H -2.877 1.239 -3.039"], "saddle 6": ["O 3.222 -1.093 0.008", "Si 1.692 -1.400 0.509", "As 0.256 -0.868 -1.349", "O -0.746 0.499 -0.901", "O -0.975 -1.892 1.117", "C -1.820 -1.103 1.591", "C -2.627 -1.478 2.811", "O -2.039 0.071 1.103", "O 1.033 2.570 -0.542", "O 3.534 1.471 -0.622", "O -1.955 1.824 -2.975", "H 3.422 -0.137 -0.219", "H 1.583 -2.837 0.793", "H 1.264 -0.471 1.568", "H 0.983 -0.367 -2.562", "H -0.642 -1.966 -1.833", "H -1.368 0.289 0.078", "H -3.668 -1.140 2.709", "H -2.591 -2.560 2.991", "H -2.193 -0.961 3.683", "H 0.352 1.864 -0.669", "H 0.877 3.201 -1.261", "H 2.636 1.894 -0.599", "H 4.063 1.963 0.024", "H -1.551 1.312 -2.233", "H -2.741 1.316 -3.223"]}, "notes_on_the_results": {"doubts": ["The structures' own method gives a barrier 36 kJ/mol lower, so ωB97M-V's own saddle may lie elsewhere."]}, "run_times": ["search by a learned potential (OrbMol-v2) plus a model of solvation, 2 runs (26 atoms): 377 to 606 s each on 32 vCPUs (AMD EPYC).", "convergence of saddles, with the descents to their ends, by B3LYP-D4 in C-PCM water, in PySCF, 17 runs (26 atoms): 153 to 2,733 s each on 8 vCPUs (AMD EPYC, Intel Xeon).", "relaxation of the lowest candidates by B3LYP-D4 in C-PCM water, in PySCF, 6 runs (26 atoms): 233 to 476 s each on 8 vCPUs (AMD EPYC, Intel Xeon).", "vibrations by B3LYP-D4 in C-PCM water, in PySCF, 13 runs (18 to 26 atoms): 214 to 1,024 s each on 16 vCPUs (AMD EPYC, Intel Xeon).", "def2-TZVPD single points in PySCF, in four functionals in SMD water, and in ωB97M-V also in C-PCM and a vacuum, 17 runs (8 to 26 atoms): 44 to 1,471 s each on 4 vCPUs (AMD EPYC).", "search by a learned potential (OrbMol-v2) plus a model of solvation, 4 runs (8 to 9 atoms): 22 to 279 s each on 4 vCPUs (AMD EPYC).", "relaxation of the lowest candidates by B3LYP-D4 in C-PCM water, in PySCF, 5 runs (8 to 18 atoms): 30 to 246 s each on 4 vCPUs (AMD EPYC, Intel Xeon).", "vibrations by B3LYP-D4 in C-PCM water, in PySCF, 4 runs (8 to 9 atoms): 50 to 95 s each on 4 vCPUs (AMD EPYC, Intel Xeon).", "search by a learned potential (OrbMol-v2) plus a model of solvation, 2 runs (18 atoms): 284 to 634 s each on 16 vCPUs (AMD EPYC)."]}